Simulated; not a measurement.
{"formula": "In11Sb3O24", "space_group": "P1", "property": "spin–orbit splittings at the band edges", "method": {"name": "r²SCAN with spin–orbit coupling", "program": "dft", "known_error": "In our tests on 11 semiconductors with no atom heavier than tellurium, r²SCAN's split-off energies were typically 5% under the measured ones (in Carrier and Wei, arXiv:cond-mat/0403409), while its gaps are usually too narrow, and its spin splittings have had only one test against measurement (Sakano et al., arXiv:1205.3005)."}, "notes": ["The bands, and so the gap, were made self-consistent with spin–orbit coupling, with no atom moved.", "Coordinates of k are in the reciprocal axes of the conventional cell.", "The remaining notes are on the crystal's structure and ground state.", "The gap of an oxide of Zn, Cd, In or tetravalent Sn in r²SCAN is often half the real one."], "structure": {"cell": {"a": 8.06, "b": 8.094, "c": 8.145, "alpha": 71.08, "beta": 72.17, "gamma": 72.23}, "sites": [["In", "1a", 0, 0, 0], ["In", "1a", 0.0181, 0.7977, 0.6722], ["In", "1a", 0.124, 0.6044, 0.3216], ["In", "1a", 0.1923, 0.3306, 0.9696], ["In", "1a", 0.2972, 0.1337, 0.6087], ["In", "1a", 0.333, 0.9276, 0.2862], ["In", "1a", 0.4827, 0.5056, 0.5021], ["In", "1a", 0.5174, 0.2956, 0.186], ["In", "1a", 0.6998, 0.8227, 0.4557], ["In", "1a", 0.8022, 0.633, 0.113], ["In", "1a", 0.8324, 0.4356, 0.7851], ["Sb", "1a", 0.4126, 0.7153, 0.8964], ["Sb", "1a", 0.618, 0.113, 0.8304], ["Sb", "1a", 0.9098, 0.2097, 0.3926], ["O", "1a", 0.0462, 0.1349, 0.1684], ["O", "1a", 0.0851, 0.2269, 0.8077], ["O", "1a", 0.1276, 0.0773, 0.4814], ["O", "1a", 0.1957, 0.8563, 0.8022], ["O", "1a", 0.2359, 0.7103, 0.4794], ["O", "1a", 0.2785, 0.7996, 0.1136], ["O", "1a", 0.3264, 0.386, 0.4064], ["O", "1a", 0.3266, 0.4899, 0.0282], ["O", "1a", 0.4225, 0.2988, 0.7299], ["O", "1a", 0.4245, 0.1208, 0.0554], ["O", "1a", 0.4891, 0.042, 0.3898], ["O", "1a", 0.5003, 0.9521, 0.7739], ["O", "1a", 0.5411, 0.6392, 0.6736], ["O", "1a", 0.584, 0.7185, 0.3069], ["O", "1a", 0.6325, 0.5813, 0.9816], ["O", "1a", 0.6896, 0.3485, 0.3101], ["O", "1a", 0.7239, 0.2142, 0.9717], ["O", "1a", 0.7747, 0.2728, 0.6312], ["O", "1a", 0.8141, 0.9077, 0.885], ["O", "1a", 0.828, 0.9869, 0.5123], ["O", "1a", 0.9104, 0.7979, 0.2076], ["O", "1a", 0.9124, 0.6283, 0.5628], ["O", "1a", 0.9923, 0.554, 0.8901], ["O", "1a", 0.9922, 0.4334, 0.2727]], "relaxed_in": "r²SCAN", "starting_structure": "a calculated one from the Materials Project"}, "values": {"r²SCAN_gap_without_the_coupling_eV": 1.7, "r²SCAN_gap_with_the_coupling_eV": 1.7, "valence_top_at": "near k = (0.04, 0.42, 0.58)", "conduction_bottom_at": "Γ", "valence_spin_splitting_meV": 1, "valence_spin_splitting_coefficient_α_eV_Å": "under 0.05", "conduction_spin_splitting_meV": 0, "conduction_spin_splitting_coefficient_α_eV_Å": "under 0.05"}, "ground_state": {"method": "r²SCAN", "program": "dft", "energy_above_hull_meV_per_atom": 18, "magnetic_order": "none"}, "notes_on_the_results": {"notes": ["Without the coupling, neither edge is a threefold level that lies clear of the other bands, so no split-off energy is given.", "Spins at the valence edge: the band's two branches lie within 1 meV of each other. Near the zone-boundary point k = (0, 0.5, 0.5) they have no splitting that is linear in k, or one with a coefficient under 0.05 eV Å. The fit gives about 0.009, which is too small to be resolved here.", "Spins at the conduction edge: the band's two branches lie within 1 meV of each other. Near Γ they have no splitting that is linear in k, or one with a coefficient under 0.05 eV Å. The fit gives about 0.007, which is too small to be resolved here."]}, "run_times": {"this_property": ["r²SCAN+SOC single point with band energies (38 atoms, 3×3×3 k-mesh, with a search for the band edges over many further k-points): 3.6 min on 16 vCPUs (AMD EPYC)."]}}